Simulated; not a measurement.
{"title": "V dissolved in OsAl", "series": ["Guests in OsAl, on the Al site", "Guests in OsAl, on the Os site", "V in intermetallic compounds, on a host atom's site"], "method": "Plane-wave PAW DFT in our DFT code, in a neutral periodic cell of the ideal crystal, of fixed size, at 0 K, with no zero-point energy or spin–orbit coupling. The learned potential PET-MAD-S 1.6 proposed starting structures, and gives none of the values. r²SCAN relaxed them with quicker settings: a 2×2×2 k-mesh, a smearing of 0.2 eV, coarser grids, larger cores for a host's late metals, and plane waves that fade out around 390 eV. r²SCAN's energies are single points at those structures, on a 5×5×5 mesh (interpolated from a coarser one) with that cutoff at 570 eV and a search for lower electronic and magnetic states, and are extrapolated from a smearing of 0.1 eV to none. PBEsol, RPBE and optB86b-vdW gave single points on the coarse mesh, with spin only where r²SCAN has moments and with those structures stretched to each one's own lattice, and take r²SCAN's correction for the mesh.", "definitions": "A solution energy is that of putting one guest atom in the crystal, and is positive where that costs energy. The guest comes from body-centred cubic V. A removed host atom goes to a reservoir at either of two limits. Each is where the host meets that pure element (hexagonal close-packed Os; face-centred cubic Al) or, if that comes first, where the other element's vacancies cost nothing. Each method has its own limits, which are named as in r²SCAN. These are outer bounds, which ignore antisites, the host's other compounds and any that the guest would form. A relaxation volume is by how much the defect would swell a free crystal, from the cell's pressure. The strain energy is roughly what that swelling would take off the solution energy, and hasn't been taken off. A route's highest saddle includes the making of any vacancy, and so is its activation energy in equilibrium, along its easiest direction. Routes and sites that aren't listed aren't compared, and may be lower.", "known_errors": "These solution energies haven't been checked against measurements. In compounds, activation energies were on average 51% off the measured ones, and 9 of 10 were too high. That misses our mark for the values. In tests, a final mesh 1.6 times as dense moved 9 solution energies by 0.03 eV on average (0.9% of their size, and 0.06 eV at most). Cells of twice the size moved 15 solution energies by 0.05 eV on average (1.4% of their size, and 0.19 eV at most). VASP in our DFT code's place moved 9 solution energies by 0.01 eV on average (0.3% of their size, and 0.03 eV at most).", "doubts": ["Some of these results are doubtful; see the notes after them."], "host": {"name": "OsAl", "structure": "CsCl type", "space_group": "Pm-3m (221)", "r²SCAN lattice constants, Å": [2.998, 2.998, 2.998], "r²SCAN bulk modulus, GPa": 253, "supercell": "108 sites, at least 12.72 Å from their images", "formation energy, eV per atom": {"r²SCAN": -0.44, "PBEsol": -0.35, "RPBE": -0.36, "optB86b-vdW": -0.37}, "r²SCAN mean Bader charges, e": {"Os": -2.29, "Al": 2.29}, "r²SCAN chemical potentials, in eV from the pure elements'": {"Os-rich": {"Os": 0.0, "Al": -0.89}, "Al-rich": {"Os": -0.89, "Al": 0.0}}}, "sites": {"on the Os site": {"solution energy, eV": {"against pure Os": {"r²SCAN": 0.33, "PBEsol": 0.42, "RPBE": 0.34, "optB86b-vdW": 0.42}, "Os-rich": {"r²SCAN": 0.33, "PBEsol": 0.42, "RPBE": 0.34, "optB86b-vdW": 0.42}, "Al-rich": {"r²SCAN": -0.56, "PBEsol": -0.29, "RPBE": -0.39, "optB86b-vdW": -0.32}}, "agreement": "r²SCAN, PBEsol, RPBE and optB86b-vdW put its value against pure Os from 0.33 to 0.42 eV, a spread of 27% of r²SCAN's value.", "in r²SCAN": {"guest's nearest atoms' distances, Å": {"Al": [2.67, 2.67, 2.67, 2.67, 2.67, 2.67, 2.67, 2.67], "Os": [2.93, 2.93, 2.93, 2.93, 2.93, 2.93]}, "guest's Bader charge, e": 0.77, "guest's Bader volume, Å³": 11.2, "guest's moment, μB": 1.44, "relaxation volume, Å³": 2.0, "guest's moment in the other methods, μB": {"PBEsol": 0.0, "RPBE": 0.82, "optB86b-vdW": 0.28}, "those distances in the perfect crystal, Å": {"Al": [2.6, 2.6, 2.6, 2.6, 2.6, 2.6, 2.6, 2.6], "Os": [3.0, 3.0, 3.0, 3.0, 3.0, 3.0]}, "guest's distance from the site, Å": 0.0, "largest move of a host atom, Å": 0.08, "strain energy of the fixed cell, eV": 0.0, "atoms around the guest (x y z from it, Å)": "Al -1.54 1.54 -1.54; Al -1.54 -1.54 -1.54; Al 1.54 1.54 -1.54; Al -1.54 1.54 1.54; Al -1.54 -1.54 1.54; Al 1.55 -1.54 -1.54; Al 1.55 -1.54 1.54; Al 1.54 1.54 1.54; Os -2.93 0.00 0.00; Os 0.00 0.00 -2.93; Os 0.00 0.00 2.93; Os 0.00 -2.93 0.00; Os 0.00 2.93 0.00; Os 2.93 0.00 0.00"}}, "on the Al site": {"solution energy, eV": {"against pure Al": {"r²SCAN": -0.54, "PBEsol": -0.35, "RPBE": -0.38, "optB86b-vdW": -0.36}, "Os-rich": {"r²SCAN": -1.43, "PBEsol": -1.06, "RPBE": -1.11, "optB86b-vdW": -1.1}, "Al-rich": {"r²SCAN": -0.54, "PBEsol": -0.35, "RPBE": -0.38, "optB86b-vdW": -0.36}}, "agreement": "r²SCAN, PBEsol, RPBE and optB86b-vdW put its value against pure Al from -0.54 to -0.35 eV, a spread of 35% of r²SCAN's value.", "in r²SCAN": {"guest's nearest atoms' distances, Å": {"Os": [2.59, 2.59, 2.59, 2.59, 2.59, 2.59, 2.59, 2.59], "Al": [3.0, 3.0, 3.01, 3.01, 3.01, 3.01]}, "guest's Bader charge, e": 1.32, "guest's Bader volume, Å³": 8.4, "guest's moment, μB": 0.0, "relaxation volume, Å³": 0.1, "those distances in the perfect crystal, Å": {"Os": [2.6, 2.6, 2.6, 2.6, 2.6, 2.6, 2.6, 2.6], "Al": [3.0, 3.0, 3.0, 3.0, 3.0, 3.0]}, "guest's distance from the site, Å": 0.0, "largest move of a host atom, Å": 0.01, "strain energy of the fixed cell, eV": 0.0, "atoms around the guest (x y z from it, Å)": "Os 1.49 -1.49 1.49; Os -1.49 -1.49 -1.49; Os -1.49 -1.49 1.49; Os 1.49 -1.49 -1.49; Os -1.49 1.49 1.49; Os 1.49 1.49 -1.49; Os -1.49 1.49 -1.49; Os 1.49 1.49 1.49; Al 0.00 0.00 3.00; Al 0.00 0.00 -3.00; Al 3.01 0.00 0.00; Al 0.00 -3.01 0.00; Al -3.01 0.00 0.00; Al 0.00 3.01 0.00"}}}, "compared": {"Os-rich": {"lowest of these sites": {"r²SCAN": "Al site", "PBEsol": "Al site", "RPBE": "Al site", "optB86b-vdW": "Al site"}, "each route's highest saddle over the guest on its lowest site, eV": {"by Os vacancies": {"r²SCAN": 5.44, "PBEsol": 5.26, "RPBE": 4.9, "optB86b-vdW": 5.12}, "by Al vacancies": {"r²SCAN": 7.12, "PBEsol": 6.95, "RPBE": 6.4, "optB86b-vdW": 6.68}}, "lowest of these routes": {"r²SCAN": "by Os vacancies", "PBEsol": "by Os vacancies", "RPBE": "by Os vacancies", "optB86b-vdW": "by Os vacancies"}}, "Al-rich": {"lowest of these sites": {"r²SCAN": "Os site", "PBEsol": "Al site", "RPBE": "Os site", "optB86b-vdW": "Al site"}, "each route's highest saddle over the guest on its lowest site, or in a pair with a vacancy where that lies lower, eV": {"by Os vacancies": {"PBEsol": 3.14, "RPBE": 2.79, "optB86b-vdW": 2.91}, "by Al vacancies": {"r²SCAN": 8.2, "PBEsol": 7.66, "RPBE": 7.19, "optB86b-vdW": 7.41}}, "such a pair's depth under the lowest site, with its vacancy paid for and with no clusters, eV": {"on Os sites": {"r²SCAN": 0.18, "PBEsol": -0.14, "RPBE": 0.06, "optB86b-vdW": -0.06}}, "lowest of these routes": {"r²SCAN": "by Os vacancies", "PBEsol": "by Os vacancies", "RPBE": "by Os vacancies", "optB86b-vdW": "by Os vacancies"}}}, "notes_on_the_results": {"doubts": ["The route by Os vacancies has doubts, which its own record lists.", "The route by Al vacancies has doubts, which its own record lists."]}, "run_times": ["r²SCAN relaxation of the perfect supercell, in our DFT code (108 atoms): 31 s on 16 vCPUs (AMD EPYC).", "r²SCAN single points at the full cutoff, on the fine mesh with a search for lower electronic states, and on the coarse mesh, in our DFT code, 3 runs (108 atoms): 37 to 52 s each on one H100.", "single points in PBEsol, RPBE, optB86b-vdW, in our DFT code, 3 runs (108 atoms): 11 to 45 s each on one H100.", "relaxations of a reference crystal or molecule in each functional, in our DFT code, 8 runs (1 to 2 atoms): 5 to 28 s each on 8 vCPUs (AMD EPYC, AMD EPYC 9755).", "a search for single sites' forms with the learned potential PET-MAD-S 1.6, which only proposes structures, 2 runs (108 atoms): 66 to 126 s each on 4 vCPUs (AMD EPYC).", "r²SCAN relaxations of one site, in our DFT code, 2 runs (108 atoms): 102 to 1,122 s each on 8 vCPUs (AMD EPYC 9755)."]}